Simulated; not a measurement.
{"formula": "Li2In2GeSe6", "space_group": "Cc", "property": "relaxed structure and ground state", "method": {"name": "RPBE", "program": "dft", "in_general": "The crystal is relaxed with density functional theory in a plane-wave PAW code, using RPBE, a GGA functional, with spin. DFT starts from a learned potential's guess (PET-MAD or PET-OMat) where that lies near the starting structure, and from the starting structure too where the guess goes far. A few collinear magnetic orders are tried wherever a moment survives, and the relaxation keeps the starting symmetry unless such an order lowers it. All this is at 0 K, for perfectly ordered crystals, without zero-point energy, spin–orbit coupling, a Hubbard U or long-range dispersion forces."}, "structure": {"cell": {"a": 13.222, "b": 7.798, "c": 13.132, "beta": 109.42}, "sites": [["Li", "4a", 0, 0.1071, 0], ["Li", "4a", 0.2053, 0.2891, 0.6622], ["In", "4a", 0.0135, 0.411, 0.3076], ["In", "4a", 0.344, 0.0673, 0.0044], ["Ge", "4a", 0.2688, 0.2278, 0.248], ["Se", "4a", 0.0107, 0.2569, 0.4879], ["Se", "4a", 0.1982, 0.2496, 0.0568], ["Se", "4a", 0.2025, 0.9757, 0.3048], ["Se", "4a", 0.2154, 0.4804, 0.3206], ["Se", "4a", 0.3921, 0.2216, 0.6192], ["Se", "4a", 0.4596, 0.2441, 0.307]], "relaxed_in": "RPBE", "starting_structure": "a measured one from the Crystallography Open Database", "before_relaxation": {"space_group": "Cc", "cell": {"a": 12.723, "b": 7.453, "c": 12.67, "beta": 109.83}, "sites": [["Li", "4a", 0, 0.099, 0], ["Li", "4a", 0.2073, 0.306, 0.6514], ["In", "4a", 0.0189, 0.4084, 0.3067], ["In", "4a", 0.3421, 0.0711, 0.0029], ["Ge", "4a", 0.2721, 0.2323, 0.2472], ["Se", "4a", 0.0131, 0.2558, 0.4877], ["Se", "4a", 0.1963, 0.264, 0.0536], ["Se", "4a", 0.1995, 0.9772, 0.3009], ["Se", "4a", 0.2247, 0.4853, 0.3295], ["Se", "4a", 0.3947, 0.2253, 0.6164], ["Se", "4a", 0.4654, 0.248, 0.299]]}}, "values": {"volume_Å3_per_atom": 29.02, "density_g_per_cm3": 4.11, "formation_energy_eV_per_atom": -0.67, "band_gap_eV": 1.32, "least_direct_gap_eV": 1.32, "magnetic_order": "none"}, "measured": ["Measured at an unlisted temperature: a = 12.723 Å, b = 7.453 Å, c = 12.670 Å and β = 109.83° (Yin et al., Inorganic Chemistry, 2012; COD 4329226). The relaxed volume is 13.0% larger. In the measured cell, the relaxed fractional coordinates put every atom within 0.17 Å of its measured place."], "notes_on_the_results": {"notes": ["Relaxed Li₂In₂GeSe₆: space group Cc, 22 atoms in the primitive cell, 29.02 Å³ per atom, 4.11 g/cm³", "Neighbours: Li1 and Li2 have 4 Se at 2.68 to 2.85 Å [LiSe₄, with angles of 87 to 124°]. In1 and In2 have 4 Se at 2.66 to 2.69 Å [InSe₄, with angles of 89 to 118°]. Ge has 4 Se (1 at 2.37, 2 at 2.38 and 1 at 2.39 Å) [GeSe₄ tetrahedron, angles 104 to 114°]. Se1 and Se5 have 2 In at 2.66 to 2.67 Å and 2 Li at 2.76 to 2.85 Å. Se2, Se3, Se4 and Se6 have 1 Ge at 2.37 to 2.39 Å, 1 In at 2.66 to 2.69 Å and 1 Li at 2.68 to 2.80 Å. The shortest In–Ge distance is 3.86 Å, Li–Ge 3.90 Å and In–In 3.95 Å.", "DFT ends in this structure both from the starting structure and from a learned potential's guess.", "Formation energy: −0.670 eV per atom, from bcc Li (space group Im-3m), tetragonal In (space group I4/mmm), Ge (space group Fd-3m) and trigonal Se (space group P3_121).", "Magnetism: no moments survive from a start with parallel spins.", "Band gap (RPBE): 1.32 eV, direct, at Γ."]}, "run_times": {"this_calculation": ["The learned potential PET-MAD, first guess at the structure, which DFT may not use (22 atoms): 12 s on 4 vCPUs (AMD EPYC).", "RPBE single point, 3 runs (22 atoms): from 48 s (64 k-points) to 52 s (18 k-points, spin-polarised) on 4 vCPUs, summing to 2.5 min.", "RPBE relaxation (22 atoms, 18 k-points, 7 steps): 19 s on 16 vCPUs (AMD EPYC).", "RPBE relaxation (22 atoms, 15 k-points, 6 steps): 43 s on 4 vCPUs (Intel Xeon).", "RPBE single point with band energies (22 atoms, 18 k-points, bands at 50 k-points): 50 s on 16 vCPUs (Intel Xeon).", "RPBE single point with band energies (22 atoms, 18 k-points, bands at 5 k-points): 22 s on 4 vCPUs (AMD EPYC).", "Together these used 33 vCPU-minutes."]}}